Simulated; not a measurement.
{"formula": "Sc3Ni8Ga", "space_group": "R3m", "property": "Bader charges", "method": {"name": "r²SCAN, with Bader's analysis of the density", "program": "our DFT code", "known_error": "In our tests on over 100 crystals, our DFT code's and VASP's mean charges of an element differed by 0.01 e in the median, and by about 0.3 e at most, in perchlorates, where our DFT code's match a calculation with all the electrons."}, "notes": ["Sites are numbered by element in the order of the structure's list, and are given only where an element's atoms differ by 0.05 e or more.", "A Bader charge is not an oxidation state: in a salt it's usually smaller, and in an alloy it also counts how the atoms share the space.", "Our own script averages the atoms' charges, and gives any maximum of the density on a bond between two like atoms of a non-metal or metalloid to those atoms.", "Electrons between the atoms, as in an electride, count as an atom's unless the density has a maximum there."], "values": {"mean_charges_e": {"Sc": 1.53, "Ni": -0.58, "Ga": 0.05}, "charges_of_unlike_sites_e": {"Ni1": -0.44, "Ni2": -0.69, "Ni3": -0.62, "Ni4": -0.56}, "mean_basin_volumes_Å3": {"Sc": 10.4, "Ni": 13.7, "Ga": 15.1}}, "structure": {"cell": {"a": 4.794, "c": 23.506}, "sites": [["Sc", "3a", 0, 0, 0], ["Sc", "3a", 0, 0, 0.1281], ["Sc", "3a", 0, 0, 0.5114], ["Ni", "3a", 0, 0, 0.3163], ["Ni", "3a", 0, 0, 0.8164], ["Ni", "9b", 0.1671, 0.8329, 0.3997], ["Ni", "9b", 0.1675, 0.8325, 0.9004], ["Ga", "3a", 0, 0, 0.6344]], "relaxed_in": "r²SCAN", "starting_structure": "a calculated one from the Alexandria database"}, "ground_state": {"method": "r²SCAN", "program": "our DFT code", "energy_above_hull_meV_per_atom": 17, "magnetic_order": "none"}, "run_times": {"this_property": ["Our DFT code, r²SCAN single point with Bader charges (12 atoms, 784 k-points): 74 s on 4 vCPUs (AMD EPYC)."]}}